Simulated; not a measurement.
{"fragment": "CH3CH(CH3)CH3", "formula": "C4H10", "face": "Al₃Ta(110)", "about": "Part of a network of reactions for the thermal atomic layer deposition of Al3Ta on itself. The slab was cut from the crystal at rev-vdW-DF2's lattice (a = 3.846, c = 8.550 Å), and is 8.1 Å thick, with its lowest 57% of atoms held and Al outermost. In rev-vdW-DF2 it had the lowest surface energy of 23 endings of 9 low-index faces that aren't polar, each in its smallest cell, at chemical potentials midway between those of the film's equilibria with its two neighbouring solids. In rev-vdW-DF2's tests of this slab with Cl, CO and an adatom, a finer k-mesh than the energies' moved an energy of adsorption by up to 0.01 eV (0.7%), a wider cell (where the site was the same) by 0.01 eV (0.6%), and more held layers by 0.04 eV (2.3%), where the percentages are of those energies' mean size.", "method": "Plane-wave PAW DFT. rev-vdW-DF2 made the structures and vibrations, from starts that learned potentials proposed, and r²SCAN+rVV10, optB88-vdW and RPBE are single points on those structures. optB88-vdW is close kin to rev-vdW-DF2, so their agreement shows little, and RPBE has no dispersion, so it binds large fragments too weakly. A star marks what is adsorbed. Each fragment is alone in its cell on a clean face, where a film that grows is crowded and rough. Energies are electronic, with no zero-point energy unless they say so. The slab is Al66Ta18, with its lowest 48 atoms held, in a cell of 1.40 nm² by 27.5 Å, with a dipole correction. Its k-mesh is 2×2 shifted for structures and 3×3 for energies, which are extrapolated from a Gaussian smearing of 0.2 eV. Each energy had a search for lower electronic states. rev-vdW-DF2's also tested for a magnet, and the other methods have spin only where it found one. Free molecules and solids were relaxed in rev-vdW-DF2 too, in cells and meshes of their own, and each method has one cutoff for them and the slab. Atoms count as bonded within 1.22 times the sum of their covalent radii plus 0.1 Å, and hollows of different stacking aren't told apart. Wavenumbers are with the slab held still, so by the reduced mass the stretch of a bond to one of its atoms is too low, by up to about half where that atom is much the lighter.", "search": "The learned potential PET-MAD relaxed 112 starts, which were made by docking it at random sites. It then tried 64 changes to the lowest. Another learned potential relaxed 144 more starts. DFT relaxed 4 of the proposed structures.", "known_errors": ["Against 9 binding energies of H, O and small molecules on Ru, Rh and Ir, derived from measurements, the mean absolute error was 0.33 eV (29% of the mean size) in rev-vdW-DF2, 0.49 (43%) in r²SCAN+rVV10, 0.33 (29%) in optB88-vdW and 0.29 (25%) in RPBE. In rev-vdW-DF2, all of them were too strong. RPBE's error is mostly that of NH₃ and two alkanes, which it binds too weakly or not at all. In rev-vdW-DF2, 7 differences between them of over 0.2 eV (0.61 on average) were 25% off, and 100% had the right sign. So rev-vdW-DF2 missed our pass mark (0.2 eV and 25%, with differences under 50% off and 85% right in sign). Trends between faces are barely tested. No measured case had a halogen, a precursor or a large ligand, or was on Mo or a compound.", "A random 75 early fragments were searched again, about three times as hard and from another seed. In rev-vdW-DF2 that found a state over 0.1 eV lower (3% of a mean formation energy) in 6 of them, by at most 0.8 eV. The larger ones among them had had about 50 to 65 starts on PET-MAD, where later ones have 112."], "adsorption_energy_eV": {"reaction": "CH3CH(CH3)CH3(g) → CH3CH(CH3)CH3*", "rev-vdW-DF2": -0.36, "r²SCAN+rVV10": -0.35, "optB88-vdW": -0.44, "RPBE": 0.16, "range": "0.60 eV, 183% of their mean size (0.09 eV without RPBE)", "signs": "differ, but only by RPBE's"}, "formation_energy_eV": {"reaction": "4 CH4(g) → CH3CH(CH3)CH3* + 3 H2(g)", "rev-vdW-DF2": 1.54, "r²SCAN+rVV10": 1.8, "optB88-vdW": 1.46, "RPBE": 2.53, "range": "1.07 eV, 58% of their mean size (0.34 eV without RPBE)", "signs": "agree"}, "desorption": {"about": "Whole, by detailed balance with an ideal gas, assuming that every collision sticks with no barrier, on 15 sites a nm². It may react sooner. The adsorbate's atoms vibrate harmonically on a rigid slab, with imaginary modes and those under 50 cm⁻¹ raised to that, which understates the entropy of what is loosely bound.", "°C": [200, 300, 400], "rev-vdW-DF2_zero_point_change_on_adsorbing_eV": 0.01, "free_energy_of_adsorption_at_10_Pa_eV": {"rev-vdW-DF2": [0.74, 0.95, 1.17], "r²SCAN+rVV10": [0.75, 0.96, 1.17], "optB88-vdW": [0.66, 0.88, 1.09]}, "log10_rate_constant_per_s": {"rev-vdW-DF2": [11.9, 12.4, 12.7], "r²SCAN+rVV10": [12.0, 12.4, 12.7], "optB88-vdW": [11.1, 11.7, 12.1], "range": [0.9, 0.7, 0.6]}, "unbound_at_this_structure_or_too_weakly_bound_for_a_rate_in": ["RPBE"]}, "in_rev-vdW-DF2": {"bonded": "no bond to the slab", "bonds_to_the_slab_Å": "none, and the nearest contact is 3.09 Å", "own_bonds_Å": {"C1–C5": 1.53, "C5–C7": 1.53, "C5–C11": 1.53}, "bader_charge_e": -0.08, "bader_charges_e": {"C1": 0.02, "C5": 0.08, "C7": 0.02, "C11": 0.02}, "work_function_eV": {"clean": 4.01, "with_it": 3.95}, "largest_move_of_a_slab_atom_Å": 0.01, "wavenumbers_cm-1": "11i 19 28 60 69 77 228 266 270 356 360 426 785 892 894 924 950 952 1156 1157 1166 1304 1306 1346 1346 1375 1426 1426 1428 1450 1451 1455 2849 2914 2915 2921 2974 2977 2980 2982 2990 2992", "structure_Å": "C1 0.00 0.00 3.59; H2 -0.92 -0.48 3.22; H3 0.01 1.04 3.22; H4 -0.06 0.04 4.69; C5 1.25 -0.77 3.14; H6 1.25 -0.80 2.04; C7 1.21 -2.21 3.65; H8 0.31 -2.74 3.30; H9 2.09 -2.78 3.30; H10 1.21 -2.24 4.75; C11 2.52 -0.06 3.59; H12 2.56 0.98 3.22; H13 2.58 -0.02 4.69; H14 3.42 -0.58 3.22"}, "run_times": ["a search for a fragment's poses with the learned potential PET-MAD (98 atoms): 698 s on 16 vCPUs (Intel Xeon).", "relaxations with a learned potential, and not DFT (98 atoms): 23 s on one shared H100.", "rev-vdW-DF2 relaxation of a slab, 5 runs (84 to 98 atoms): 35 to 217 s each on 16 vCPUs (AMD EPYC).", "rev-vdW-DF2 single point on a slab, with a search for lower electronic states, 3 runs (84 to 98 atoms): 17 to 337 s each on 16 vCPUs (AMD EPYC, Intel Xeon).", "r²SCAN+rVV10 single point on a slab, with a search for lower electronic states, 2 runs (84 to 98 atoms): 101 to 169 s each on 16 vCPUs (AMD EPYC).", "optB88-vdW single point on a slab, with a search for lower electronic states, 2 runs (84 to 98 atoms): 38 to 75 s each on 16 vCPUs (AMD EPYC).", "RPBE single point on a slab, with a search for lower electronic states, 2 runs (84 to 98 atoms): 43 to 105 s each on 16 vCPUs (AMD EPYC, Intel Xeon).", "rev-vdW-DF2 force constants of an adsorbate by finite differences in the DFT code, 3 runs (98 atoms): 523 to 1,044 s each on 16 vCPUs (AMD EPYC, Intel Xeon)."]}